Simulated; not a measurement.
{"fragment": "CH3", "formula": "CH3", "face": "NiSi₂(111)", "about": "Part of a network of reactions for the thermal atomic layer deposition of NiSi2 on itself. The slab was cut from the crystal at rev-vdW-DF2's lattice (a = 5.437 Å), and is 10.9 Å thick, with its lowest 50% of atoms held and Si outermost. In rev-vdW-DF2 it had the lowest surface energy of 18 endings of 9 low-index faces that aren't polar, each in its smallest cell, at chemical potentials midway between those of the film's equilibria with its two neighbouring solids. In rev-vdW-DF2's tests of this slab with Cl, CO and an adatom, a finer k-mesh than the energies' moved an energy of adsorption by up to 0.02 eV (2.5%), a wider cell (where the site was the same) by 0.009 eV (1.1%), and more held layers by 0.01 eV (1.2%), where the percentages are of those energies' mean size.", "method": "Plane-wave PAW DFT. rev-vdW-DF2 made the structures and vibrations, from starts that learned potentials proposed, and r²SCAN+rVV10, optB88-vdW and RPBE are single points on those structures. optB88-vdW is close kin to rev-vdW-DF2, so their agreement shows little, and RPBE has no dispersion, so it binds large fragments too weakly. A star marks what is adsorbed. Each fragment is alone in its cell on a clean face, where a film that grows is crowded and rough. Energies are electronic, with no zero-point energy unless they say so. The slab is Ni36Si72, with its lowest 54 atoms held, in a cell of 1.15 nm² by 27.5 Å, with a dipole correction. Its k-mesh is 2×2 shifted for structures and 3×3 shifted for energies, which are extrapolated from a Gaussian smearing of 0.2 eV. Each energy had a search for lower electronic states. rev-vdW-DF2's also tested for a magnet, and the other methods have spin only where it found one. Free molecules and solids were relaxed in rev-vdW-DF2 too, in cells and meshes of their own, and each method has one cutoff for them and the slab. Atoms count as bonded within 1.22 times the sum of their covalent radii plus 0.1 Å, and hollows of different stacking aren't told apart. Wavenumbers are with the slab held still, so by the reduced mass the stretch of a bond to one of its atoms is too low, by up to about half where that atom is much the lighter.", "search": "The learned potential PET-MAD relaxed 32 starts, which were made by docking it at random sites. It then tried 16 changes to the lowest. Another learned potential relaxed 96 more starts. DFT relaxed 2 of the proposed structures.", "known_errors": ["Against 9 binding energies of H, O and small molecules on Ru, Rh and Ir, derived from measurements, the mean absolute error was 0.33 eV (29% of the mean size) in rev-vdW-DF2, 0.49 (43%) in r²SCAN+rVV10, 0.33 (29%) in optB88-vdW and 0.29 (25%) in RPBE. In rev-vdW-DF2, all of them were too strong. RPBE's error is mostly that of NH₃ and two alkanes, which it binds too weakly or not at all. In rev-vdW-DF2, 7 differences between them of over 0.2 eV (0.61 on average) were 25% off, and 100% had the right sign. So rev-vdW-DF2 missed our pass mark (0.2 eV and 25%, with differences under 50% off and 85% right in sign). Trends between faces are barely tested. No measured case had a halogen, a precursor or a large ligand, or was on Mo or a compound.", "A random 75 early fragments were searched again, about three times as hard and from another seed. In rev-vdW-DF2 that found a state over 0.1 eV lower (3% of a mean formation energy) in 6 of them, by at most 0.8 eV. The larger ones among them had had about 50 to 65 starts on PET-MAD, where later ones have 112."], "adsorption_energy_eV": {"reaction": "CH3(g) → CH3*", "unpaired_electrons_in_the_gas": 1, "rev-vdW-DF2": -2.7, "r²SCAN+rVV10": -2.71, "optB88-vdW": -2.69, "RPBE": -2.29, "range": "0.42 eV, 16% of their mean size (0.02 eV without RPBE)", "signs": "agree"}, "formation_energy_eV": {"reaction": "CH4(g) → CH3* + 0.5 H2(g)", "rev-vdW-DF2": -0.24, "r²SCAN+rVV10": -0.36, "optB88-vdW": -0.27, "RPBE": 0.08, "range": "0.44 eV, 185% of their mean size (0.12 eV without RPBE)", "signs": "differ, but only by RPBE's"}, "desorption": {"about": "Whole, by detailed balance with an ideal gas, assuming that every collision sticks with no barrier, on 15 sites a nm². It may react sooner. The adsorbate's atoms vibrate harmonically on a rigid slab, with imaginary modes and those under 50 cm⁻¹ raised to that, which understates the entropy of what is loosely bound.", "°C": [200, 300, 400], "rev-vdW-DF2_zero_point_change_on_adsorbing_eV": 0.16, "free_energy_of_adsorption_at_10_Pa_eV": {"rev-vdW-DF2": [-1.45, -1.21, -0.98], "r²SCAN+rVV10": [-1.45, -1.21, -0.98], "optB88-vdW": [-1.43, -1.19, -0.96], "RPBE": [-1.04, -0.8, -0.56]}, "log10_rate_constant_per_s": {"rev-vdW-DF2": [-11.1, -6.4, -3.1], "r²SCAN+rVV10": [-11.2, -6.4, -3.1], "optB88-vdW": [-10.9, -6.2, -2.9], "RPBE": [-6.7, -2.7, 0.0], "range": [4.5, 3.7, 3.1], "range_without_RPBE": [0.3, 0.2, 0.2]}}, "in_rev-vdW-DF2": {"bonded": "C to 1 Si", "bonds_to_the_slab_Å": {"C1–Si(s)": [1.89]}, "own_bonds_Å": {"C1–H2": 1.1, "C1–H3": 1.1, "C1–H4": 1.1}, "bader_charge_e": -0.62, "bader_charges_e": {"C1": -0.69, "H2": 0.03, "H3": 0.03, "H4": 0.03}, "work_function_eV": {"clean": 4.74, "with_it": 4.59}, "largest_move_of_a_slab_atom_Å": 0.05, "wavenumbers_cm-1": "118 123 184 532 733 735 1208 1381 1383 2924 3012 3013", "structure_Å": "C1 0.00 0.00 1.92; H2 -0.90 -0.51 2.29; H3 0.00 1.04 2.29; H4 0.89 -0.52 2.30; Si(s) 0.01 -0.01 0.03"}, "run_times": ["a search for a fragment's poses with the learned potential PET-MAD (112 atoms): 202 s on 16 vCPUs (AMD EPYC).", "relaxations with a learned potential, and not DFT (112 atoms): 10 s on one shared H100.", "rev-vdW-DF2 relaxation of a slab, 3 runs (108 to 112 atoms): 33 to 142 s each on 16 vCPUs (AMD EPYC).", "rev-vdW-DF2 single point on a slab, with a search for lower electronic states, 3 runs (108 to 112 atoms): 26 to 404 s each on 16 vCPUs (AMD EPYC).", "r²SCAN+rVV10 single point on a slab, with a search for lower electronic states, 2 runs (108 to 112 atoms): 128 to 234 s each on 16 vCPUs (AMD EPYC).", "optB88-vdW single point on a slab, with a search for lower electronic states, 2 runs (108 to 112 atoms): 47 to 83 s each on 16 vCPUs (AMD EPYC).", "RPBE single point on a slab, with a search for lower electronic states, 2 runs (108 to 112 atoms): 45 to 90 s each on 16 vCPUs (AMD EPYC).", "rev-vdW-DF2 force constants of an adsorbate by finite differences in the DFT code (112 atoms): 560 s on 16 vCPUs (AMD EPYC)."]}